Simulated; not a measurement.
{"formula": "CaLa2Y", "space_group": "R-3m", "property": "magnetic moments under pressure", "method": {"name": "r²SCAN, from cells of slightly less and more volume with the shape and atoms relaxed, at 0 K", "program": "dft", "known_error": "In our tests of r²SCAN on three strongly magnetic metals, the net moment's fall with pressure was within 12% of the measured one in two of them, but three times too small in YFe₂, and in 29 crystals whose d ln m/d ln V was 1 or more, another meta-GGA found no magnetic order in half, and typically differed by a factor of two in the rest."}, "caution": "The crystal's structure or ground state is in some doubt; see the notes after the results.", "structure": {"cell": {"a": 3.753, "c": 37.357}, "sites": [["Ca", "3a", 0, 0, 0], ["La", "6c", 0, 0, 0.2463], ["Y", "3b", 0, 0, 0.5]], "relaxed_in": "r²SCAN", "starting_structure": "a calculated one from the Alexandria database"}, "values": {"log_moment_slope_with_log_volume": 2.91, "hydrostatic_bulk_modulus_GPa": 23.6}, "ground_state": {"method": "r²SCAN", "program": "dft", "energy_above_hull_meV_per_atom": 40, "magnetic_order": "antiferromagnetic"}, "notes_on_the_results": {"notes": ["With 2% less and more volume (steps of 0.02 in ln V), and the shape and atoms relaxed, in the same magnetic order, the pressure changes by +0.48 and −0.46 GPa, which is a bulk modulus of 23.6 GPa. Each 1% of volume changes a by 0.33% and c by 0.34%.", "The integral of the spin density's size, which is 0.47 μB per atom, changes by −6.29% when squeezed and by +5.35% when stretched, so d ln m/d ln V is 2.91.", "The remaining notes are on the crystal's structure and ground state.", "DFT often gives a metal weak moments that the real one lacks, so this one's may not be real.", "In its magnetic order, a distortion shifts atoms by up to 0.01 Å, which is averaged out in the structure that is given."]}, "run_times": {"this_property": ["r²SCAN relaxation in a fixed cell, 7 runs (8 atoms, 320 k-points, spin-polarised): from 41 s (1 step) to 1.7 min (2 steps) on 16 vCPUs, summing to 8.8 min."]}}